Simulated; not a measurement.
{"formula": "Rb3TlPu2Se6", "space_group": "C2/m", "property": "refractive index and optical absorption", "method": {"name": "r²SCAN+rVV10 by independent particles, moved to HSE06's gap, without excitons, local fields, phonons or spin–orbit coupling", "program": "dft", "known_error": "We have no test on magnets, and in our tests on 54 other crystals with direct gaps over 1.2 eV, it missed the refractive index measured below the gap by 3% on average."}, "notes": ["Spin–orbit coupling, which is left out, splits a partly filled f shell, and may change the gap and this spectrum markedly.", "The onsets share the error of HSE06's gap. We have no test on such magnets, and in our tests on four magnetic dioxides of actinides HSE06 missed the measured gap by 0.3 eV on average.", "Coordinates of k are in the reciprocal axes of the conventional cell.", "The remaining notes are on the crystal's structure and ground state.", "A partly filled 5f shell has several states in r²SCAN, and a calculation can end in one that is up to 0.1 eV per atom above the lowest, with another gap and another ranking of the magnetic orders.", "r²SCAN puts the filled 5f levels of plutonium too high and the empty ones too low, so the real gap may be much wider than r²SCAN's.", "r²SCAN+rVV10 can choose the wrong magnetic order, or give one to a crystal that really has none."], "caution": "Some of these results are doubtful; see the notes after them.", "values": {"refractive_index_at_long_wavelengths": 2.89, "electronic_permittivity": 8.37, "refractive_index_at_589_nm": 2.39, "refractive_index_at_589_nm_by_polarisation": {"at 6° from a": 2.12, "nearly perpendicular to the ab plane": 2.49, "along b": 2.62}, "birefringence_at_long_wavelengths": 0.792, "birefringence_at_589_nm": 0.499, "abbe_number": null, "onset_of_direct_absorption_at_1_per_μm_eV": 0.66, "onset_above_band_gap_eV": 0.07, "onset_of_direct_absorption_at_10_per_μm_eV": 1.05, "direct_absorption_at_589_nm_per_μm": 15, "efficiency_of_an_ideal_solar_cell_0.5_μm_thick_by_direct_absorption_percent": 17.6}, "structure": {"cell": {"a": 7.566, "b": 13.137, "c": 8.151, "beta": 108.09}, "sites": [["Rb", "2a", 0, 0, 0], ["Rb", "4g", 0, 0.3496, 0], ["Tl", "2d", 0, 0.5, 0.5], ["Pu", "4h", 0, 0.1687, 0.5], ["Se", "4i", 0.1956, 0, 0.6931], ["Se", "8j", 0.2459, 0.1856, 0.2969]], "relaxed_in": "r²SCAN+rVV10", "starting_structure": "a calculated one from the Alexandria database"}, "ground_state": {"method": "r²SCAN+rVV10", "program": "dft", "energy_above_hull_meV_per_atom": 29, "magnetic_order": "ferromagnetic", "kind_of_order_is_decided_in_this_method": false}, "notes_on_the_results": {"notes": ["Every transition is moved up by 0.43 eV, which makes the least direct gap 0.61 eV, as in HSE06. The band gap in HSE06 is 0.59 eV, and without phonons nothing is absorbed between the two.", "The transition across r²SCAN+rVV10's least direct gap, at a point near k = (0, 0.35, 0.5), is forbidden or nearly so: its Kane energy 2|p|²/m is under 0.01 eV. No transition at that point up to 3.0 eV higher has a mean Kane energy of 1 eV.", "Some polarisation reaches 1 per μm at 0.63 eV, and at 1.36 eV all of them do, a spread of 0.73 eV. The first polarisation lies along a and the last perpendicular to the ab plane, 90° apart.", "Up to 8 eV, the mean ε₂, smoothed by 0.1 eV, has peaks of 7.2 at 1.1 eV and 8.5 at 5.5 eV.", "Light of 589 nm lies above the direct gap, so the index there is the real part of a complex one, which we haven't tested and which can change fast with the wavelength. The mean index doesn't rise from 656 nm to 486, where it is 2.52 and 2.20, so it has no Abbe number.", "Sunlight (AM1.5G) offers 62.8 mA/cm² above the band gap of 0.59 eV, of which a film 500 nm thick on a mirror, with no reflection at its front, absorbs 59.7. With only the radiative loss of a perfect absorber with that gap, a film's efficiency would be 17.6%. That is as uncertain as the absorption near the edge.", "The shift exceeds the gap that it corrects, so the strength of the absorption near the edge is uncertain. Where that absorption is strong, the index is uncertain too, even at long wavelengths. In a magnet one shift for all transitions is crude, and those within an ion's own shell, which colour many such crystals, are missing. With Tl and Pu, spin–orbit coupling could lower the edge by anything from almost nothing to about 1.2 eV, and no value from this spectrum is corrected for that. If p, d or f levels of Tl and Pu form a band edge, spin–orbit coupling mixes them, which can brighten a weak or forbidden transition, though not one that parity forbids, and can shrink the spread between polarisations. r²SCAN+rVV10 misplaces the f levels of Pu, so the transitions from or to them are unreliable.", "The remaining notes are on the crystal's structure and ground state.", "The ground state's moments on plutonium are the spins alone, without the orbital moments that spin–orbit coupling brings. The real moments on plutonium, and their order, may be quite different, or they may vanish.", "The magnetic order is undecided, since the states that were compared may fill their orbitals differently."]}, "run_times": {"this_property": ["HSE06 single point with band energies, 2 runs (12 atoms, 3×3×3 k-mesh, spin-polarised): 12 min (bands at 7 k-points) and 27 min (bands at 5 k-points) on 16 vCPUs (Intel Xeon).", "PBEsol+U single point, 2 runs (12 atoms, 8 k-points, spin-polarised): 16 s to 4.3 min each on 4 vCPUs (Intel Xeon).", "PBEsol+U search for the lowest filling of the orbitals (12 atoms, 8 k-points, spin-polarised, light settings): 4.3 min on 4 vCPUs (Intel Xeon).", "HSE06 single point with band energies, with its SCF unconverged, 2 runs (12 atoms, 3×3×3 k-mesh, bands at 7 k-points, spin-polarised): 2.9 to 4.9 min each on 16 vCPUs (Intel Xeon).", "r²SCAN+rVV10 single point with independent-particle optics, 2 runs (12 atoms, 108 k-points, spin-polarised): 7.9 min (1 k-point for the optics, 41 empty bands) and 14 min (91 empty bands, k·p interpolation between the k-points) on 16 vCPUs (Intel Xeon).", "Together these used 19 vCPU-hours."]}}